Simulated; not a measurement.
{"series": "XPS lines: the O vacancy in a stack of Si₂N₂O on Si(001), by its depth at interface 2, Si(001) under Si₂N₂O", "what_changes": "its depth. The atom with the hole differs too, as each member says", "about": "These values are gathered from the members' own records, and the series may have further members that aren't given here. A pair of members is compared in the methods that have both. The methods disagree on it if two put it in opposite orders, each by more than any stated margin, and it's otherwise too close to tell if one is within that margin. Signs are counted likewise. A percentage is null where the mean size is within the margin. Agreement between methods doesn't show that they're right.", "quantities": [{"quantity": "the change that the defect makes in an atom's N 1s binding energy, in eV, with the defect in charge 0", "methods_and_checks": ["XPS binding energies by ΔSCF in VASP 6.6.1, with plane waves to 420 eV and PAW potentials, in the screened hybrid HSE06, the meta-GGA r²SCAN and the GGA PBEsol, each self-consistent. A binding energy is the total energy with one core electron taken from one atom, less the ground state's, with the atoms held. The valence electrons relax about the hole. The hole is spherical and has no spin, and the other core electrons are frozen, so there are no multiplets, spin–orbit splittings, satellites or widths. The structures were relaxed beforehand in our DFT code's HSE06. The runs have the one k-point (¼, ¼, ¼). The electron leaves the cell, and the hole's periodic images are removed by this study's own solution of Komsa and Pasquarello's model, with the layers' calculated optical permittivities. That leaves a lone hole at its nearest interface, with the thick layer on each side going on for ever, and with any layer of under 8.5 Å between them as it is. No layer has free carriers. The defect has the lowest form that a search found near its site, from starts that were built by rule or proposed by learned potentials. It's named as it was built, and its bonds show what it became. Only a few of the added and near atoms have a hole. Most near ones were picked for a bond to an added atom or for the largest change of their potential in our DFT code, so they aren't typical. Each charge has the spin that a search for lower electronic states found in our DFT code, and keeps it with the hole. Of the charges that stayed at the defect, those given are up to three that HSE06 has lowest as the Fermi level crosses the gap of Si, with the one at its top, and the neutral one of a bare O vacancy. None under −4 was tried, and those over +4 only for some impurities and added protons. The defect's own images are removed by that model too, with static permittivities, and its cell is lined up with the clean stack at the far atoms. Each binding energy is calculated as a difference from the same line in a gas, and put on an absolute scale by the measured N 1s at 405.56 eV in NH₃ (as given in Huang, J. Chem. Theory Comput., 20, 7990, 2024). A shift uses no measured value. The valence edge of Si is its bulk's, at the layer's middle in the clean stack, in each functional's own bands, and a crystal's includes spin–orbit coupling. Its distance from this cell's last filled level is our DFT code's, with r²SCAN's for PBEsol. A measurement from the Fermi level is higher by that level's height over the edge. Against measurements, this study's HSE06 values (r²SCAN's at metals) were off on average by 0.32 eV (28.4%) in 55 shifts of atoms at interfaces or defects (with the right sign in 50 of the 51 of 0.3 eV or more), 0.33 eV (12.1%) in 16 shifts between layers (with the right sign in 16 of the 16 of 0.3 eV or more) and 0.42 eV (42% of a typical shift of 1 eV) in 38 lines counted from another element's or from a metal's Fermi level. Our marks are 25% with nine right signs in ten for each of the first two groups, and 0.5 eV for the third. By those, the first misses. Without GeO₂'s values, whose miss led us to change Ge's PAW file, the first group was 0.29 eV (26.6%) off, and the first misses. 49 more measured values have no calculated one. A measured peak's assignment to a bonding is itself often inferred, and some were measured on another shell, as Ga's and Ge's 3d. As a test of the frozen core, HSE06's shifts between gas molecules were set against all-electron ΔSCF in PySCF: N 1s was, on average over 5 shifts, 0.07 eV (2%) off. Each value is one atom's, in one small model, and atoms of one bonding differ by a few tenths of an eV in a glass. The core is frozen but for the hole."], "members": [{"member": "a vacancy of O (built at O241), 2.8 Å into the amorphous Si₂N₂O from interface 2: N169, 4.6 Å from the defect's centre, with bonds to two Si and one H", "HSE06": -0.02, "r²SCAN": -0.01, "PBEsol": -0.03}, {"member": "a vacancy of O (built at O238), 0.5 Å into the amorphous Si₂N₂O from interface 2: N135, 2.4 Å from the defect's centre, with bonds to three Si", "HSE06": 0.17, "r²SCAN": 0.17, "PBEsol": 0.16}], "agreement": {"margin": 0.1, "all methods": {"on_each_member's_sign": {"agree": 1, "disagree": 0, "too_close_to_tell": 1}, "on_each_pair's_order": {"agree": 1, "disagree": 0}}, "r²SCAN against HSE06": {"on_each_member's_sign": {"agree": 1, "disagree": 0, "too_close_to_tell": 1}, "on_each_pair's_order": {"agree": 1, "disagree": 0}, "mean_difference": 0.005, "mean_absolute_difference_as_percent_of_the_mean_size": null, "mean_absolute_difference_in_changes_between_members_as_percent_of_their_mean_size": 5.3}, "PBEsol against HSE06": {"on_each_member's_sign": {"agree": 1, "disagree": 0, "too_close_to_tell": 1}, "on_each_pair's_order": {"agree": 1, "disagree": 0}, "mean_difference": -0.01, "mean_absolute_difference_as_percent_of_the_mean_size": null, "mean_absolute_difference_in_changes_between_members_as_percent_of_their_mean_size": 0.0}}}, {"quantity": "the change that the defect makes in an atom's Si 2p binding energy, in eV, with the defect in charge 0", "methods_and_checks": ["XPS binding energies by ΔSCF in VASP 6.6.1, with plane waves to 420 eV and PAW potentials, in the screened hybrid HSE06, the meta-GGA r²SCAN and the GGA PBEsol, each self-consistent. A binding energy is the total energy with one core electron taken from one atom, less the ground state's, with the atoms held. The valence electrons relax about the hole. The hole is spherical and has no spin, and the other core electrons are frozen, so there are no multiplets, spin–orbit splittings, satellites or widths. The structures were relaxed beforehand in our DFT code's HSE06. The runs have the one k-point (¼, ¼, ¼). The electron leaves the cell, and the hole's periodic images are removed by this study's own solution of Komsa and Pasquarello's model, with the layers' calculated optical permittivities. That leaves a lone hole at its nearest interface, with the thick layer on each side going on for ever, and with any layer of under 8.5 Å between them as it is. No layer has free carriers. The defect has the lowest form that a search found near its site, from starts that were built by rule or proposed by learned potentials. It's named as it was built, and its bonds show what it became. Only a few of the added and near atoms have a hole. Most near ones were picked for a bond to an added atom or for the largest change of their potential in our DFT code, so they aren't typical. Each charge has the spin that a search for lower electronic states found in our DFT code, and keeps it with the hole. Of the charges that stayed at the defect, those given are up to three that HSE06 has lowest as the Fermi level crosses the gap of Si, with the one at its top, and the neutral one of a bare O vacancy. None under −4 was tried, and those over +4 only for some impurities and added protons. The defect's own images are removed by that model too, with static permittivities, and its cell is lined up with the clean stack at the far atoms. Each binding energy is calculated as a difference from the same line in a gas, and put on an absolute scale by the measured Si 2p at 107.3 eV in SiH₄ (as given in Ozaki, arXiv:1607.05544, 2016). A shift uses no measured value. The valence edge of Si is its bulk's, at the layer's middle in the clean stack, in each functional's own bands, and a crystal's includes spin–orbit coupling. Its distance from this cell's last filled level is our DFT code's, with r²SCAN's for PBEsol. A measurement from the Fermi level is higher by that level's height over the edge. Against measurements, this study's HSE06 values (r²SCAN's at metals) were off on average by 0.32 eV (28.4%) in 55 shifts of atoms at interfaces or defects (with the right sign in 50 of the 51 of 0.3 eV or more), 0.33 eV (12.1%) in 16 shifts between layers (with the right sign in 16 of the 16 of 0.3 eV or more) and 0.42 eV (42% of a typical shift of 1 eV) in 38 lines counted from another element's or from a metal's Fermi level. Our marks are 25% with nine right signs in ten for each of the first two groups, and 0.5 eV for the third. By those, the first misses. Without GeO₂'s values, whose miss led us to change Ge's PAW file, the first group was 0.29 eV (26.6%) off, and the first misses. 49 more measured values have no calculated one. A measured peak's assignment to a bonding is itself often inferred, and some were measured on another shell, as Ga's and Ge's 3d. Of the shifts in the first two groups, Si's 36 were 0.20 eV (10.8%) off. As a test of the frozen core, HSE06's shifts between gas molecules were set against all-electron ΔSCF in PySCF: Si 2p was, on average over 5 shifts, 0.26 eV (12%) too large. Each value is one atom's, in one small model, and atoms of one bonding differ by a few tenths of an eV in a glass. The core is frozen but for the hole."], "members": [{"member": "a vacancy of O (built at O241), 2.8 Å into the amorphous Si₂N₂O from interface 2: Si203, 1.4 Å from the defect's centre, with bonds to two N, one O and one Si", "HSE06": -0.45, "r²SCAN": -0.53, "PBEsol": -0.45}, {"member": "a vacancy of O (built at O241), 2.8 Å into the amorphous Si₂N₂O from interface 2: Si204, 1.3 Å from the defect's centre, with bonds to two O, one N and one Si", "HSE06": -0.74, "r²SCAN": -0.82, "PBEsol": -0.73}, {"member": "a vacancy of O (built at O238), 0.5 Å into the amorphous Si₂N₂O from interface 2: Si203, 1.3 Å from the defect's centre, with bonds to two N, one O and one Si", "HSE06": -0.57, "r²SCAN": -0.62, "PBEsol": -0.53}, {"member": "a vacancy of O (built at O238), 0.5 Å into the amorphous Si₂N₂O from interface 2: Si6, 1.3 Å from the defect's centre, with bonds to three Si and one N", "HSE06": -0.58, "r²SCAN": -0.61, "PBEsol": -0.52}, {"member": "a vacancy of O (built at O240), 0.1 Å into the Si from interface 2: Si208, 1.4 Å from the defect's centre, with bonds to three O and one Si", "HSE06": -0.8, "r²SCAN": -0.85, "PBEsol": -0.77}, {"member": "a vacancy of O (built at O240), 0.1 Å into the Si from interface 2: Si3, 1.4 Å from the defect's centre, with bonds to three Si and one O", "HSE06": -0.52, "r²SCAN": -0.57, "PBEsol": -0.49}], "agreement": {"margin": 0.1, "all methods": {"on_each_member's_sign": {"agree": 6, "disagree": 0}, "on_each_pair's_order": {"agree": 8, "disagree": 0, "too_close_to_tell": 7}}, "r²SCAN against HSE06": {"on_each_member's_sign": {"agree": 6, "disagree": 0}, "on_each_pair's_order": {"agree": 8, "disagree": 0, "too_close_to_tell": 7}, "mean_difference": -0.0567, "mean_absolute_difference_as_percent_of_the_mean_size": 9.3, "mean_absolute_difference_in_changes_between_members_as_percent_of_their_mean_size": 14.0}, "PBEsol against HSE06": {"on_each_member's_sign": {"agree": 6, "disagree": 0}, "on_each_pair's_order": {"agree": 8, "disagree": 0, "too_close_to_tell": 7}, "mean_difference": 0.0283, "mean_absolute_difference_as_percent_of_the_mean_size": 4.6, "mean_absolute_difference_in_changes_between_members_as_percent_of_their_mean_size": 16.1}}}]}